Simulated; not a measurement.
{"formula": "InAlSe2", "space_group": "C2/c", "property": "Bader charges", "method": {"name": "r²SCAN+rVV10, with Bader's analysis of the density", "program": "our DFT code", "known_error": "In our tests on over 100 crystals, our DFT code's and VASP's mean charges of an element differed by 0.01 e in the median, and by about 0.3 e at most, in perchlorates, where our DFT code's match a calculation with all the electrons."}, "notes": ["A Bader charge is not an oxidation state: in a salt it's usually smaller, and in an alloy it also counts how the atoms share the space.", "Our own script averages the atoms' charges, and gives any maximum of the density on a bond between two like atoms of a non-metal or metalloid to those atoms."], "caution": "The crystal's structure or ground state is in some doubt; see the notes after the results.", "structure": {"cell": {"a": 10.271, "b": 8.304, "c": 6.141, "beta": 126.98}, "sites": [["In", "4e", 0, 0.0572, 0.25], ["Al", "4e", 0, 0.5076, 0.25], ["Se", "8f", 0.1588, 0.3426, 0.6525]], "relaxed_in": "r²SCAN+rVV10", "starting_structure": "a calculated one from the Alexandria database"}, "values": {"mean_charges_e": {"In": 0.62, "Al": 2.22, "Se": -1.42}, "mean_basin_volumes_Å3": {"In": 26.7, "Al": 6.1, "Se": 35.9}}, "ground_state": {"method": "r²SCAN+rVV10", "program": "our DFT code", "energy_above_hull_meV_per_atom": 43, "magnetic_order": "none"}, "notes_on_the_results": {"notes": ["The remaining notes are on the crystal's structure and ground state.", "The crystal lies 43 meV per atom above another structure of this formula, one from OQMD in space group I4/mcm.", "In r²SCAN+rVV10, a gap as narrow as this crystal's is often half the real one, or less."]}, "run_times": {"this_property": ["Our DFT code, r²SCAN+rVV10 single point with Bader charges (8 atoms, 192 k-points): 28 s on 4 vCPUs (AMD EPYC)."]}}